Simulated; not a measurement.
{"formula": "MgHfN2", "space_group": "R-3m", "property": "infrared spectrum", "method": {"name": "r²SCAN, from the harmonic vibrations at Γ and the Born charges", "program": "dft", "known_error": "In our tests of r²SCAN on 200 measured infrared and Raman lines of 41 crystals, half of the frequencies were within 1.6% and nine in ten within 7%, soft ones worst, but no intensity was compared with a measurement."}, "notes": ["By symmetry, the optical modes are A1g + Eg, seen in Raman spectra alone; and 2A2u + 2Eu, seen in infrared spectra alone.", "Only a few kinds of bond are examined in naming a mode's motion, so it may also stretch others.", "The lines are at their harmonic, transverse frequencies. Stability away from Γ wasn't calculated. Intensities are areas, averaged over directions and for a mole of the formula as it's written. A relative one has the largest as 100, and is null where symmetry forbids the line. Brackets give the direction of the field that is absorbed. Only the main shares of the kinetic energy are given.", "The values leave out spin–orbit coupling.", "The remaining notes are on the crystal's structure and ground state.", "The gap in r²SCAN is typically 20 to 30% too narrow, by our tests."], "structure": {"cell": {"a": 3.182, "c": 15.351}, "sites": [["Mg", "3a", 0, 0, 0], ["Hf", "3b", 0, 0, 0.5], ["N", "6c", 0, 0, 0.2456]], "relaxed_in": "r²SCAN", "starting_structure": "a calculated one from the Alexandria database"}, "values": {"infrared_active_lines": 4, "strongest_line_cm-1": 300, "its_intensity_km_per_mol": 4410, "total_intensity_km_per_mol": 6915, "highest_polar_longitudinal_frequency_cm-1": 675, "lines": [{"frequency_cm-1": 156, "symmetry": "Eu (⊥ c)", "relative_intensity": 18, "raman_active": false, "kinetic_energy": "Mg 56%, N 22%, Hf 22%"}, {"frequency_cm-1": 300, "symmetry": "Eu (⊥ c)", "relative_intensity": 100, "raman_active": false, "kinetic_energy": "N 65%, Mg 33%", "motion": "stretches Mg–N"}, {"frequency_cm-1": 341, "symmetry": "A2u (∥ c)", "relative_intensity": 36, "raman_active": false, "kinetic_energy": "N 58%, Mg 42%", "motion": "stretches Mg–N"}, {"frequency_cm-1": 420, "symmetry": "A2u (∥ c)", "relative_intensity": 2, "raman_active": false, "kinetic_energy": "Mg 48%, N 30%, Hf 22%"}, {"frequency_cm-1": 488, "symmetry": "Eg", "relative_intensity": null, "raman_active": true, "kinetic_energy": "N 100%", "motion": "stretches Hf–N and Mg–N"}, {"frequency_cm-1": 661, "symmetry": "A1g", "relative_intensity": null, "raman_active": true, "kinetic_energy": "N 100%", "motion": "stretches Hf–N and Mg–N"}]}, "ground_state": {"method": "r²SCAN", "program": "dft", "energy_above_hull_meV_per_atom": 13, "magnetic_order": "none"}, "notes_on_the_results": {"notes": ["The Born charges, as means over directions and each element's atoms, are 2.26 for Mg, 5.14 for Hf and −3.70 for N. A line's dipole needn't follow from the mean Born charges, since their principal values run from 1.91 to 2.95 for Mg and from 3.15 to 6.13 for Hf.", "The remaining notes are on the crystal's structure and ground state.", "The crystal lies 13 meV per atom above another structure of this formula, one built by analogy with a form of MgZrN₂, in space group I4_1/amd."]}, "run_times": {"this_property": ["r²SCAN DFPT Γ-point phonons, permittivity and Born charges with their ground state (4 atoms, 432 k-points, further k-points of its own for the field's response): 51 s on 4 vCPUs (AMD EPYC)."]}}